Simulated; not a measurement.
{"formula": "C10H16ClN3O3", "space_group": "P-1", "property": "electric field gradients and quadrupole couplings", "method": {"name": "r²SCAN+rVV10", "program": "dft", "known_error": "In our tests on 74 crystals, 83 quadrupole couplings of various elements lay typically 10% from the measured ones, and within 25% four times in five, though small ones can be far off."}, "notes": ["The gradients are for atoms at rest. Vzz is the tensor's principal value of largest size. A coupling is the size of eQVzz/h, for the isotope's tabulated quadrupole moment Q (Stone, IAEA, INDC(NDS)-0833, 2021). A site's number counts its element's sites in the structure's order.", "Our tests had no ²H, and no ¹⁴N in a molecule. Where water or a CH₃, NH₃ or NH₄ group turns, a measured coupling is an average, and can be far smaller."], "caution": "Some of these results are doubtful; see the notes after them.", "values": {"sites": {"C1": {"Vzz_1e21_V_per_m2": 3.52, "asymmetry": 0.3}, "C2": {"Vzz_1e21_V_per_m2": 3.82, "asymmetry": 0.31}, "C3": {"Vzz_1e21_V_per_m2": 2.7, "asymmetry": 0.85}, "C4": {"Vzz_1e21_V_per_m2": 3.42, "asymmetry": 0.24}, "C5": {"Vzz_1e21_V_per_m2": 3.47, "asymmetry": 0.24}, "C6": {"Vzz_1e21_V_per_m2": 2.04, "asymmetry": 0.4}, "C7": {"Vzz_1e21_V_per_m2": 2.12, "asymmetry": 0.48}, "C8": {"Vzz_1e21_V_per_m2": 2.81, "asymmetry": 0.47}, "C9": {"Vzz_1e21_V_per_m2": -2.98, "asymmetry": 0.87}, "C10": {"Vzz_1e21_V_per_m2": 2.86, "asymmetry": 0.53}, "H1": {"Vzz_1e21_V_per_m2": 2.45, "asymmetry": 0.03, "isotope": "2H", "quadrupole_coupling_size_MHz": 0.169, "highest_NQR_line_MHz": 0.128}, "H2": {"Vzz_1e21_V_per_m2": 2.6, "asymmetry": 0.06, "isotope": "2H", "quadrupole_coupling_size_MHz": 0.18, "highest_NQR_line_MHz": 0.138}, "H3": {"Vzz_1e21_V_per_m2": 2.7, "asymmetry": 0.06, "isotope": "2H", "quadrupole_coupling_size_MHz": 0.186, "highest_NQR_line_MHz": 0.142}, "H4": {"Vzz_1e21_V_per_m2": 2.58, "asymmetry": 0.05, "isotope": "2H", "quadrupole_coupling_size_MHz": 0.178, "highest_NQR_line_MHz": 0.136}, "H5": {"Vzz_1e21_V_per_m2": 2.2, "asymmetry": 0.02, "isotope": "2H", "quadrupole_coupling_size_MHz": 0.152, "highest_NQR_line_MHz": 0.115}, "H6": {"Vzz_1e21_V_per_m2": 2.68, "asymmetry": 0.04, "isotope": "2H", "quadrupole_coupling_size_MHz": 0.185, "highest_NQR_line_MHz": 0.141}, "H7": {"Vzz_1e21_V_per_m2": 2.85, "asymmetry": 0.03, "isotope": "2H", "quadrupole_coupling_size_MHz": 0.197, "highest_NQR_line_MHz": 0.149}, "H8": {"Vzz_1e21_V_per_m2": 2.86, "asymmetry": 0.03, "isotope": "2H", "quadrupole_coupling_size_MHz": 0.198, "highest_NQR_line_MHz": 0.15}, "H9": {"Vzz_1e21_V_per_m2": 2.78, "asymmetry": 0.05, "isotope": "2H", "quadrupole_coupling_size_MHz": 0.192, "highest_NQR_line_MHz": 0.147}, "H10": {"Vzz_1e21_V_per_m2": 2.87, "asymmetry": 0.07, "isotope": "2H", "quadrupole_coupling_size_MHz": 0.198, "highest_NQR_line_MHz": 0.152}, "H11": {"Vzz_1e21_V_per_m2": 3.63, "asymmetry": 0.12, "isotope": "2H", "quadrupole_coupling_size_MHz": 0.251, "highest_NQR_line_MHz": 0.196}, "H12": {"Vzz_1e21_V_per_m2": 2.8, "asymmetry": 0.1, "isotope": "2H", "quadrupole_coupling_size_MHz": 0.194, "highest_NQR_line_MHz": 0.15}, "H13": {"Vzz_1e21_V_per_m2": 2.66, "asymmetry": 0.05, "isotope": "2H", "quadrupole_coupling_size_MHz": 0.184, "highest_NQR_line_MHz": 0.14}, "H14": {"Vzz_1e21_V_per_m2": 3.59, "asymmetry": 0.13, "isotope": "2H", "quadrupole_coupling_size_MHz": 0.248, "highest_NQR_line_MHz": 0.194}, "H15": {"Vzz_1e21_V_per_m2": 2.72, "asymmetry": 0.06, "isotope": "2H", "quadrupole_coupling_size_MHz": 0.188, "highest_NQR_line_MHz": 0.144}, "H16": {"Vzz_1e21_V_per_m2": 2.53, "asymmetry": 0.06, "isotope": "2H", "quadrupole_coupling_size_MHz": 0.175, "highest_NQR_line_MHz": 0.134}, "O1": {"Vzz_1e21_V_per_m2": -21.2, "asymmetry": 0.84, "isotope": "17O", "quadrupole_coupling_size_MHz": 13.1, "highest_NQR_line_MHz": 3.57}, "O2": {"Vzz_1e21_V_per_m2": -21.1, "asymmetry": 0.86, "isotope": "17O", "quadrupole_coupling_size_MHz": 13.1, "highest_NQR_line_MHz": 3.54}, "O3": {"Vzz_1e21_V_per_m2": -13.6, "asymmetry": 0.8, "isotope": "17O", "quadrupole_coupling_size_MHz": 8.4, "highest_NQR_line_MHz": 2.3}, "N1": {"Vzz_1e21_V_per_m2": -2.7, "asymmetry": 0.88, "isotope": "14N", "quadrupole_coupling_size_MHz": 1.34, "highest_NQR_line_MHz": 1.3}, "N2": {"Vzz_1e21_V_per_m2": -2.35, "asymmetry": 0.54, "isotope": "14N", "quadrupole_coupling_size_MHz": 1.16, "highest_NQR_line_MHz": 1.03}, "N3": {"Vzz_1e21_V_per_m2": -9.69, "asymmetry": 0.07, "isotope": "14N", "quadrupole_coupling_size_MHz": 4.79, "highest_NQR_line_MHz": 3.67}, "Cl": {"Vzz_1e21_V_per_m2": -3.02, "asymmetry": 0.93, "Vzz_axis": "at 79° to the line to its nearest atom, an H", "isotope": "35Cl", "quadrupole_coupling_size_MHz": 5.96, "highest_NQR_line_MHz": 3.38}}}, "structure": {"cell": {"a": 7.218, "b": 9.093, "c": 9.534, "alpha": 109.63, "beta": 90.9, "gamma": 96.48}, "sites": [["C", "2i", 0.1136, 0.4033, 0.3219], ["C", "2i", 0.2093, 0.4971, 0.1145], ["C", "2i", 0.2218, 0.0555, 0.5983], ["C", "2i", 0.2405, 0.9469, 0.6705], ["C", "2i", 0.2569, 0.0186, 0.4475], ["C", "2i", 0.2898, 0.8017, 0.5916], ["C", "2i", 0.3058, 0.873, 0.3683], ["C", "2i", 0.3035, 0.4763, 0.4008], ["C", "2i", 0.3218, 0.7593, 0.4378], ["C", "2i", 0.3957, 0.566, 0.2007], ["H", "2i", -0.0073, 0.3205, 0.1075], ["H", "2i", 0.0114, 0.4866, 0.3552], ["H", "2i", 0.0647, 0.2963, 0.3448], ["H", "2i", 0.1107, 0.584, 0.1415], ["H", "2i", 0.2047, 0.266, 0.1223], ["H", "2i", 0.224, 0.4546, -0.0052], ["H", "2i", 0.2177, 0.9772, 0.7882], ["H", "2i", 0.244, 0.1028, 0.3916], ["H", "2i", 0.2928, 0.5054, 0.5202], ["H", "2i", 0.3057, 0.7221, 0.6522], ["H", "2i", 0.2941, 0.0058, 0.0766], ["H", "2i", 0.3264, 0.8468, 0.2507], ["H", "2i", 0.4033, 0.3907, 0.3662], ["H", "2i", 0.4517, 0.1455, 0.1122], ["H", "2i", 0.4566, 0.6644, 0.1689], ["H", "2i", 0.4936, 0.478, 0.1739], ["O", "2i", 0.1273, 0.2313, 0.8114], ["O", "2i", 0.1508, 0.3003, 0.6147], ["O", "2i", 0.3236, 0.1176, 0.1352], ["N", "2i", 0.1269, 0.3612, 0.1574], ["N", "2i", 0.1641, 0.2036, 0.6791], ["N", "2i", 0.3717, 0.6137, 0.3608], ["Cl", "2i", 0.2895, 0.7588, 0.9453]], "relaxed_in": "r²SCAN+rVV10", "starting_structure": "a measured one from the Crystallography Open Database"}, "ground_state": {"method": "r²SCAN+rVV10", "program": "dft", "energy_above_hull_meV_per_atom": 255, "magnetic_order": "none"}, "notes_on_the_results": {"notes": ["By Löwdin's projections, Cl's p orbital along the axis of Vzz holds 1.94 electrons, and the two across it 1.87 each on average. These counts move charge from anions to cations, so they compare only between sites with like neighbours, and to about 0.03 electron. In our tests an imbalance of under 0.2 electron followed the gradient poorly.", "Where the asymmetry is near 1, Vzz's sign and axis say little.", "The remaining notes are on the crystal's structure and ground state.", "Its volume ends 6% smaller than in the measured structure from which it began. The calculation leaves out thermal and zero-point expansion.", "In our tests on crystals of molecules, so narrow a gap in r²SCAN+rVV10 was typically 25 to 40% narrower than HSE06's, which may itself be too narrow."]}, "run_times": {"this_property": ["r²SCAN+rVV10 single point with electric field gradients (66 atoms, 72 k-points): 19 s on 16 vCPUs (AMD EPYC).", "r²SCAN+rVV10 single point (66 atoms, 72 k-points): 35 s on 16 vCPUs (AMD EPYC).", "Together these used 14 vCPU-minutes."]}}